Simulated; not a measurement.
{"formula": "Sr2ZnSe3", "space_group": "Pnma", "property": "effective masses", "method": {"name": "r²SCAN+rVV10 without spin–orbit coupling or phonons, as the bare bands' conductivity masses, averaged over each edge's carriers at 300 K", "program": "The DFT code and BoltzTraP2 26.3.1", "known_error": "In our tests against HSE06 with spin–orbit coupling, r²SCAN's mean masses were 8% off for the electrons of 12 semiconductors and 13% off for the holes of nine, which were mostly too light."}, "notes": ["A carrier's mass is the harmonic mean over directions.", "The distance to the next band is the least at one k-point, among the states within 0.1 eV of the edge.", "The remaining notes are on the crystal's structure and ground state.", "The gap in r²SCAN+rVV10 is typically 20 to 30% too narrow, by our tests."], "structure": {"cell": {"a": 8.796, "b": 4.212, "c": 17.04}, "sites": [["Sr", "4c", 0.0777, 0.25, 0.2143], ["Sr", "4c", 0.2463, 0.25, 0.9592], ["Zn", "4c", 0.1312, 0.25, 0.6351], ["Se", "4c", 0.0066, 0.25, 0.4011], ["Se", "4c", 0.1858, 0.25, 0.7761], ["Se", "4c", 0.3786, 0.25, 0.5712]], "relaxed_in": "r²SCAN+rVV10", "starting_structure": "a calculated one from the Open Quantum Materials Database"}, "values": {"electron_mass_mₑ": 0.38, "electron_masses_by_direction_mₑ": {"along b": 0.2, "along a": 0.48, "along c": 1.4}, "electron_density_of_states_mass_mₑ": 0.61, "effective_density_of_conduction_states_at_300_K_per_cm3": 1.2e+19, "conduction_bottom_at": "Γ", "distance_to_the_next_conduction_band_eV": 0.0, "hole_mass_mₑ": 1.1, "hole_masses_by_direction_mₑ": {"along c": 0.82, "along a": 0.95, "along b": 2.1}, "hole_density_of_states_mass_mₑ": 1.3, "effective_density_of_valence_states_at_300_K_per_cm3": 3.9e+19, "valence_top_at": "Γ", "distance_to_the_next_valence_band_eV": 0.0}, "ground_state": {"method": "r²SCAN+rVV10", "program": "dft", "energy_above_hull_meV_per_atom": 39, "magnetic_order": "none"}, "run_times": {"this_property": ["r²SCAN+rVV10 single point with band energies, 6 runs (24 atoms, 16 k-points): from 15 s (bands at 24 k-points) to 69 s (bands at 320 k-points) on 16 vCPUs (AMD EPYC), summing to 4.3 min.", "BoltzTraP2, band interpolation and Boltzmann transport (24 atoms, 12 bands, 519 irreducible k-points): 9 s on 4 vCPUs (AMD EPYC).", "Together these used 70 vCPU-minutes."]}}